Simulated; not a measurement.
{"material": "amorphous InTaO₄ on Si", "family": "amorphous insulators on silicon, germanium and other cubic channels", "design": {"channel": "Si", "host": "In", "guest": "Ta", "share": 0.5, "nitrogen": 0}, "what": "one cell of amorphous InTaO₄", "formula": "In18Ta18O72", "method": "Quenched from the melt with the learned potential PET-MAD, which also gave the vibrations, and relaxed with its cell in r²SCAN (our DFT code). The gap with vibrations is from one snapshot, so its difference from the gap at rest is noisy. A gap is at Γ. It passes over one filled level for every 20 anions, and up to as many empty ones that are spread over fewer than ten atoms. The optical permittivity is from r²SCAN in VASP.", "check_against_measurements": {"summary": "This method failed its check, against internal photoemission from one group on 12 channels and photoemission from seven groups on silicon. Between channels, a change in the insulator's conduction edge over the channel's valence edge was 0.68 eV off (root mean square), where 0.5 was allowed and predicting no change gives 0.70. A change of insulator was 0.69 eV off for electrons, against 0.64, and 0.87 for holes, against 0.92. Without silica, both were about twice as far off as predicting no change. Against internal photoemission, the conduction edges of insulators other than silica lay 0.5 eV too low on silicon, on average, and 0.5 eV too high on germanium. Barriers for holes were 0.7 eV too high on average, and Al₂O₃'s and HfO₂'s on silicon 0.9 to 2.3 eV too high. Nine of the alloy channels weren't compared, SiGe among them. The channel's gap, which the barrier for electrons subtracts, is unchecked, as are the density, the permittivity and the bonds.", "properties": {}}, "caveats": ["By our own rule, a cell is partly crystallised if its cations' strongest Bragg peak is over half a perfect crystal's. Glassy ones have 0.15 to 0.4 of it, and some lie between.", "The hybrid's gaps of these glasses can miss those of real films by about 2 eV either way. Silica's is 9.9 eV against a measured 8.9 (Afanas'ev and Stesmans, 2000)."], "quench_ps": 14.1, "partly_crystallised": false, "density_g_cm3": 7.01, "optical_permittivity_zz": 3.964, "gap_ev": {"r2scan": 2.981, "hse06": 4.015, "dielectric_dependent_pbe0": 4.781, "dielectric_dependent_pbe0_with_vibrations": 4.646}, "cations": {"In": {"anions_around": 5.167, "median_bond_angstrom": 2.143}, "Ta": {"anions_around": 5.722, "median_bond_angstrom": 1.972}}, "largest_force_left_ev_angstrom": 0.032, "structure_from_learned_potential": {"lattice_angstrom": [[11.49, 0.0, 0.0], [0.0, 11.49, 0.0], [0.0, 0.0, 11.49]], "sites_fractional": [["Ta", 0.232, 0.8348, 0.3053], ["In", 0.091, 0.1546, 0.9063], ["Ta", 0.9923, 0.129, 0.4603], ["O", 0.7648, 0.4093, 0.3258], ["In", 0.9894, 0.3001, 0.6996], ["O", 0.6236, 0.8724, 0.7631], ["In", 0.4564, 0.7725, 0.1646], ["O", 0.6825, 0.5503, 0.1352], ["O", 0.5046, 0.4945, 0.9602], ["O", 0.6348, 0.2743, 0.5243], ["O", 0.619, 0.3017, 0.1863], ["Ta", 0.365, 0.4732, 0.0516], ["O", 0.8963, 0.0841, 0.62], ["O", 0.3392, 0.6979, 0.7498], ["O", 0.2592, 0.9938, 0.3436], ["O", 0.036, 0.3746, 0.2958], ["O", 0.2213, 0.0468, 0.8439], ["O", 0.8624, 0.6443, 0.3081], ["In", 0.8302, 0.6557, 0.1253], ["Ta", 0.5893, 0.7299, 0.464], ["In", 0.7008, 0.4426, 0.5638], ["In", 0.9782, 0.8512, 0.9187], ["O", 0.2725, 0.5273, 0.9218], ["O", 0.4348, 0.6543, 0.5017], ["Ta", 0.0638, 0.402, 0.1144], ["O", 0.0338, 0.2785, 0.52], ["O", 0.8312, 0.8391, 0.1815], ["In", 0.938, 0.5453, 0.8621], ["Ta", 0.334, 0.1145, 0.2558], ["O", 0.9538, 0.7681, 0.5394], ["O", 0.3271, 0.6857, 0.2845], ["O", 0.0459, 0.5591, 0.4332], ["O", 0.1486, 0.653, 0.629], ["O", 0.3009, 0.2628, 0.2958], ["O", 0.6561, 0.0427, 0.5253], ["Ta", 0.9867, 0.921, 0.6131], ["O", 0.103, 0.0494, 0.5698], ["Ta", 0.3978, 0.5577, 0.3747], ["O", 0.8147, 0.9344, 0.9662], ["Ta", 0.5803, 0.9761, 0.391], ["Ta", 0.2603, 0.7919, 0.6312], ["O", 0.3841, 0.6538, 0.0511], ["O", 0.6702, 0.0314, 0.2649], ["O", 0.4402, 0.1463, 0.6579], ["O", 0.8588, 0.5044, 0.5089], ["Ta", 0.6159, 0.4589, 0.25], ["Ta", 0.7475, 0.1645, 0.5995], ["O", 0.0474, 0.4556, 0.9664], ["O", 0.4674, 0.1081, 0.16], ["O", 0.2813, 0.2497, 0.5335], ["O", 0.451, 0.0871, 0.9303], ["Ta", 0.0028, 0.6019, 0.5912], ["O", 0.941, 0.9625, 0.4461], ["O", 0.8326, 0.1802, 0.425], ["O", 0.9025, 0.6927, 0.967], ["O", 0.2712, 0.4833, 0.4255], ["O", 0.657, 0.6512, 0.86], ["O", 0.2168, 0.4504, 0.1386], ["O", 0.398, 0.3106, 0.0366], ["O", 0.4663, 0.0978, 0.3895], ["O", 0.4968, 0.8514, 0.3197], ["In", 0.8936, 0.8154, 0.3566], ["O", 0.6004, 0.4549, 0.7116], ["O", 0.2339, 0.0961, 0.1229], ["In", 0.7498, 0.7509, 0.7227], ["Ta", 0.6352, 0.4761, 0.8651], ["In", 0.7501, 0.203, 0.2662], ["O", 0.5181, 0.4292, 0.4067], ["O", 0.6126, 0.3013, 0.9192], ["O", 0.146, 0.758, 0.9177], ["O", 0.71, 0.8348, 0.4058], ["O", 0.9267, 0.2085, 0.8518], ["O", 0.0583, 0.9896, 0.002], ["In", 0.2989, 0.9824, 0.9893], ["Ta", 0.5186, 0.1939, 0.0239], ["In", 0.2578, 0.122, 0.6744], ["O", 0.1463, 0.2443, 0.7594], ["O", 0.0167, 0.4767, 0.7033], ["O", 0.5272, 0.8696, 0.532], ["O", 0.3913, 0.8342, 0.929], ["O", 0.2437, 0.8012, 0.4692], ["O", 0.0759, 0.8267, 0.2786], ["O", 0.122, 0.8636, 0.6877], ["O", 0.4475, 0.49, 0.2052], ["O", 0.9328, 0.5009, 0.1638], ["O", 0.0536, 0.2426, 0.0723], ["In", 0.0441, 0.0763, 0.1572], ["In", 0.1771, 0.3334, 0.413], ["In", 0.5223, 0.9931, 0.678], ["Ta", 0.9199, 0.4925, 0.3464], ["O", 0.0707, 0.1377, 0.3216], ["O", 0.5827, 0.6242, 0.331], ["O", 0.6062, 0.854, 0.081], ["O", 0.811, 0.3099, 0.6559], ["O", 0.7925, 0.444, 0.8935], ["O", 0.3427, 0.9277, 0.6664], ["In", 0.5668, 0.8002, 0.9132], ["In", 0.7582, 0.1972, 0.8861], ["O", 0.8603, 0.0864, 0.1684], ["O", 0.3025, 0.8737, 0.1515], ["In", 0.4565, 0.2526, 0.5063], ["O", 0.8895, 0.6463, 0.7186], ["Ta", 0.7474, 0.964, 0.1052], ["Ta", 0.2898, 0.6918, 0.906], ["O", 0.675, 0.6546, 0.5785], ["O", 0.6751, 0.1113, 0.0311], ["O", 0.898, 0.883, 0.7479], ["O", 0.6806, 0.1184, 0.7407]]}, "structure_after_r2scan": {"lattice_angstrom": [[11.381, 0.037, -0.107], [0.037, 11.555, 0.041], [-0.107, 0.041, 11.665]], "sites_fractional": [["Ta", 0.2299, 0.8348, 0.3048], ["In", 0.087, 0.1564, 0.909], ["Ta", 0.9817, 0.1257, 0.4661], ["O", 0.7922, 0.3914, 0.3062], ["In", 0.9832, 0.298, 0.6982], ["O", 0.6201, 0.8663, 0.7644], ["In", 0.4623, 0.7755, 0.1735], ["O", 0.7029, 0.5596, 0.1404], ["O", 0.5214, 0.5005, 0.9711], ["O", 0.6155, 0.2819, 0.5313], ["O", 0.6318, 0.3048, 0.174], ["Ta", 0.3738, 0.4807, 0.0473], ["O", 0.8849, 0.0809, 0.6209], ["O", 0.3357, 0.6995, 0.7512], ["O", 0.2461, 0.9947, 0.3385], ["O", 0.0441, 0.3677, 0.2894], ["O", 0.2074, 0.0358, 0.8462], ["O", 0.8749, 0.6422, 0.3121], ["In", 0.8515, 0.6627, 0.1272], ["Ta", 0.5873, 0.7342, 0.4618], ["In", 0.6945, 0.4508, 0.5567], ["In", 0.9777, 0.8559, 0.9179], ["O", 0.28, 0.5327, 0.9201], ["O", 0.4461, 0.6439, 0.498], ["Ta", 0.0786, 0.4025, 0.117], ["O", 0.0258, 0.2746, 0.5195], ["O", 0.833, 0.8407, 0.1835], ["In", 0.9468, 0.5468, 0.8646], ["Ta", 0.3315, 0.1159, 0.2632], ["O", 0.9499, 0.7599, 0.5404], ["O", 0.3144, 0.6757, 0.2914], ["O", 0.0637, 0.5181, 0.4476], ["O", 0.1491, 0.6467, 0.6184], ["O", 0.2699, 0.253, 0.2975], ["O", 0.6335, 0.048, 0.5314], ["Ta", 0.9776, 0.9154, 0.6144], ["O", 0.0927, 0.0428, 0.5753], ["Ta", 0.4124, 0.5617, 0.3619], ["O", 0.8095, 0.932, 0.9674], ["Ta", 0.5774, 0.9831, 0.3849], ["Ta", 0.2555, 0.7875, 0.6283], ["O", 0.3903, 0.6588, 0.054], ["O", 0.6681, 0.0379, 0.2623], ["O", 0.4311, 0.1374, 0.6773], ["O", 0.8595, 0.5068, 0.4997], ["Ta", 0.6339, 0.4557, 0.2366], ["Ta", 0.7363, 0.1674, 0.5981], ["O", 0.0557, 0.4563, 0.9707], ["O", 0.465, 0.1347, 0.1662], ["O", 0.2671, 0.2369, 0.5409], ["O", 0.4356, 0.0882, 0.9413], ["Ta", 0.9999, 0.5925, 0.5905], ["O", 0.9276, 0.9571, 0.4539], ["O", 0.8172, 0.1729, 0.4305], ["O", 0.9124, 0.6954, 0.9665], ["O", 0.3237, 0.4482, 0.423], ["O", 0.6619, 0.6508, 0.8625], ["O", 0.2312, 0.4556, 0.1398], ["O", 0.3976, 0.3202, 0.0243], ["O", 0.46, 0.11, 0.3923], ["O", 0.4637, 0.8959, 0.3079], ["In", 0.891, 0.8146, 0.3585], ["O", 0.609, 0.4646, 0.712], ["O", 0.2364, 0.0884, 0.1251], ["In", 0.7478, 0.7436, 0.7251], ["Ta", 0.642, 0.4717, 0.8659], ["In", 0.761, 0.2024, 0.2616], ["O", 0.5885, 0.4794, 0.3959], ["O", 0.6128, 0.3011, 0.9149], ["O", 0.15, 0.7649, 0.9193], ["O", 0.6996, 0.8461, 0.3956], ["O", 0.9205, 0.208, 0.8498], ["O", 0.0526, 0.9924, 0.0051], ["In", 0.2896, 0.9756, 0.993], ["Ta", 0.5119, 0.196, 0.0236], ["In", 0.2466, 0.1109, 0.6829], ["O", 0.1413, 0.2407, 0.7616], ["O", 0.0195, 0.473, 0.7052], ["O", 0.5206, 0.8665, 0.5238], ["O", 0.3951, 0.8376, 0.9263], ["O", 0.25, 0.8003, 0.4682], ["O", 0.0718, 0.8236, 0.2841], ["O", 0.1158, 0.8533, 0.6844], ["O", 0.4641, 0.4854, 0.2069], ["O", 0.959, 0.5145, 0.1681], ["O", 0.0607, 0.2438, 0.0725], ["In", 0.048, 0.0787, 0.1584], ["In", 0.1746, 0.3448, 0.4273], ["In", 0.5174, 0.9838, 0.676], ["Ta", 0.9302, 0.4867, 0.3431], ["O", 0.0443, 0.1262, 0.3245], ["O", 0.555, 0.6767, 0.3046], ["O", 0.6044, 0.8588, 0.0834], ["O", 0.8054, 0.3124, 0.6442], ["O", 0.7999, 0.4477, 0.8967], ["O", 0.3359, 0.9246, 0.6629], ["In", 0.5729, 0.7973, 0.9185], ["In", 0.7527, 0.1848, 0.887], ["O", 0.8595, 0.0878, 0.1601], ["O", 0.2921, 0.859, 0.1492], ["In", 0.443, 0.2363, 0.5288], ["O", 0.8913, 0.6395, 0.7192], ["Ta", 0.7462, 0.9647, 0.105], ["Ta", 0.2945, 0.699, 0.9071], ["O", 0.6841, 0.6615, 0.5708], ["O", 0.667, 0.1067, 0.0275], ["O", 0.8924, 0.8778, 0.7486], ["O", 0.6768, 0.1183, 0.7386]]}, "run_times": ["r²SCAN and HSE06 on the channel's crystal in our DFT code (8 atoms): 26 s on 16 vCPUs (Intel Xeon).", "melt, quench and vibrations of the glass with PET-MAD, 6 runs (108 atoms): 1,815 to 2,124 s each on 4 vCPUs (AMD EPYC).", "r²SCAN relaxation of the glass in our DFT code, 6 runs (108 atoms): 241 to 476 s each on 16 vCPUs (AMD EPYC).", "levels of the glass in our DFT code, once with HSE06 and twice with dielectric-dependent PBE0, 6 runs (108 atoms): 308 to 527 s each on 16 vCPUs (AMD EPYC, Intel Xeon).", "melt and quench of the insulator on the channel with PET-MAD, 10 runs (218 atoms): 458 to 1,276 s each on 16 vCPUs (AMD EPYC, Intel Xeon).", "r²SCAN relaxation of the stack in our DFT code, 10 runs (218 atoms): 118 to 453 s each on 16 vCPUs (AMD EPYC, Intel Xeon)."]}